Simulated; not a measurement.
{"formula": "Ti2Au3Al", "space_group": "P2/m", "property": "Mössbauer parameters", "of": {"nucleus": "197Au"}, "method": {"name": "r²SCAN", "program": "dft", "known_error": "Those of linear gold(I) were 11 to 38% too small, and those of square-planar gold(III) up to 1.9 mm/s off, most of all where the measured one is near zero. These runs use the DFT code's usual PAW data, as the ground state did."}, "notes": ["The hyperfine field rests on the calculated magnetic order, leaves out its orbital and dipolar parts, which can be as large, and isn't given as a value. It has hardly been tested at this nucleus, and may be several times off.", "Spin–orbit coupling is left out, which can move the gradients at and beside Au. In our tests it moved some heavy elements' by next to nothing, and Bi's in Bi₂Se₃ by over half.", "The gradients are those of the magnetic state, whose order, uneven filling of the orbitals or slight distortion can give a site a gradient or an asymmetry that the structure's symmetry forbids.", "The line was fitted to shifts from −1.47 to +2.45 mm/s, so one outside that range may be further off.", "The remaining notes are on the crystal's structure and ground state.", "r²SCAN can give a metal moments that are too large, or that the real one lacks, and can choose the wrong order."], "caution": "The crystal's structure or ground state is in some doubt; see the notes after the results.", "values": {"sites": {"Au1": {"isomer_shift_mm_per_s": null, "quadrupole_splitting_mm_per_s": -1.95, "Vzz_1e21_V_per_m2": -18.2, "asymmetry": 0.23, "Vzz_axis": "along b (towards a neighbouring Au)", "contact_hyperfine_field_T": null}, "Au2": {"isomer_shift_mm_per_s": null, "quadrupole_splitting_mm_per_s": 0.99, "Vzz_1e21_V_per_m2": 9.35, "asymmetry": 0.08, "Vzz_axis": "at 33° to its shortest bond (to Ti)", "contact_hyperfine_field_T": null}, "Au3": {"isomer_shift_mm_per_s": null, "quadrupole_splitting_mm_per_s": -1.26, "Vzz_1e21_V_per_m2": -11.4, "asymmetry": 0.47, "Vzz_axis": "at 57° to its shortest bond (to Al)", "contact_hyperfine_field_T": null}, "Au4": {"isomer_shift_mm_per_s": null, "quadrupole_splitting_mm_per_s": -0.79, "Vzz_1e21_V_per_m2": -7.41, "asymmetry": 0.24, "Vzz_axis": "at 63° to its shortest bond (to Al)", "contact_hyperfine_field_T": null}}}, "structure": {"cell": {"a": 7.079, "b": 6.786, "c": 8.793, "beta": 108.6}, "sites": [["Ti", "2m", 0.0084, 0, 0.231], ["Ti", "2m", 0.3104, 0, 0.0814], ["Ti", "2m", 0.3461, 0, 0.5755], ["Ti", "2n", 0.0047, 0.5, 0.7374], ["Au", "2i", 0, 0.2879, 0], ["Au", "2k", 0, 0.2237, 0.5], ["Au", "4o", 0.3425, 0.2785, 0.3328], ["Au", "4o", 0.3437, 0.2552, 0.832], ["Al", "2n", 0.3157, 0.5, 0.5801], ["Al", "2n", 0.335, 0.5, 0.0759]], "relaxed_in": "r²SCAN", "starting_structure": "a calculated one from the Alexandria database"}, "ground_state": {"method": "r²SCAN", "program": "dft", "energy_above_hull_meV_per_atom": 76, "magnetic_order": "antiferromagnetic", "kind_of_order_is_decided_in_this_method": false}, "notes_on_the_results": {"notes": ["The parameters are for atoms at rest. Velocities are for the γ ray of 77.3 keV. The splitting has the sign of eQVzz, for the ground level's tabulated quadrupole moment Q of +547 mb (Stone, IAEA, INDC(NDS)-0833, 2021). A site's number counts its element's sites in the structure's order.", "At Au1 the isomer shift comes out as +5.12 mm/s.", "At Au1 the calculation gives a contact hyperfine field of size 63.6 T.", "At Au2 the isomer shift comes out as +4.97 mm/s.", "At Au2 the calculation gives a contact hyperfine field of zero.", "At Au3 the isomer shift comes out as +4.32 mm/s.", "At Au3 the calculation gives a contact hyperfine field of size 47.7 T.", "At Au4 the isomer shift comes out as +4.24 mm/s.", "At Au4 the calculation gives a contact hyperfine field of size 8.6 T.", "By Löwdin's projections in the DFT code, Au1's d orbitals hold 9.56 electrons, and dxy + dx²−y² − (dxz + dyz)/2 − dz² is +0.03, with z along the axis of Vzz; Au2's d orbitals hold 9.58 electrons, and dxy + dx²−y² − (dxz + dyz)/2 − dz² is −0.01, with z along the axis of Vzz; Au3's d orbitals hold 9.57 electrons, and dxy + dx²−y² − (dxz + dyz)/2 − dz² is +0.02, with z along the axis of Vzz. These counts move charge from anions to cations, so they compare only between sites with like neighbours, and to about 0.03 electron. A positive imbalance makes Vzz more positive, but uneven p orbitals, which aren't counted, often outweigh it.", "The isomer shift is against a source in Pt, from the density at the nucleus by a straight line that is fitted to the measured shifts of 12 sites. It misses those by nearly a fifth of their range, so the shift isn't given as a value.", "The remaining notes are on the crystal's structure and ground state.", "The crystal's relaxation began in space group Cmmm with 12 atoms in the primitive cell, and didn't keep that symmetry.", "The magnetic order is undecided, since the lowest states are too close to rank with confidence.", "Against the structure on which the magnetic orders were first compared, the lowest one's relaxation shifts atoms by up to 0.32 Å."]}, "run_times": {"this_property": ["r²SCAN single point with electric field gradients (48 atoms, 120 k-points, spin-polarised): 15 min on 16 vCPUs (Intel Xeon).", "r²SCAN single point with electric field gradients on a coarser k-mesh as a check (48 atoms, 72 k-points, spin-polarised): 3.5 min on 16 vCPUs (Intel Xeon).", "r²SCAN single point (48 atoms, 144 k-points, spin-polarised): 11 min on 16 vCPUs (AMD EPYC).", "Together these used 7.8 vCPU-hours."]}}